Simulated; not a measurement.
{"formula": "Sr4Se3S", "space_group": "R-3m", "property": "lattice thermal conductivity", "of": {"temperature_K": 300}, "method": {"name": "the phonons' Boltzmann equation with three-phonon, four-phonon and isotope scattering, and wave-like tunnelling between branches, on forces from r²SCAN+rVV10", "program": "The DFT code, phono3py 4.13 and FourPhonon 1.3, with our own scripts for the force constants", "known_error": "In our test of r²SCAN near 300 K on 44 crystals that are bonded in three dimensions, it lay typically 13% above single crystals' measured values and 50% above polycrystals', and one in ten was off by a factor of 2."}, "notes": ["Se and S are ordered here on sites with like surroundings, over which a real sample may mix them at random. The conductivity is the ordered model's. Scattering by disorder is left out, so the disordered alloy's may be several times lower, above all where it mixes unlike masses.", "The conductivity is a mean over directions, for the perfect lattice as it is at 0 K, whether or not that survives to this temperature.", "The force constants were fitted to the forces in 108 randomly displaced supercells, with Born charges found by perturbation theory with r²SCAN.", "The strongest bonds set the cubic forces' share, which says little of a loosely held atom.", "The carriers' medians are weighted by the heat that each mode carries, and that of the free path needn't be the product of the other two. These medians follow whichever modes still carry the heat, so more scattering can raise them.", "Branches are counted from the lowest at each wavevector.", "The phonons' mesh has 1,521 wavevectors, and a listed mode's share of the heat is that of all its equivalent wavevectors together. The modes nearest Γ also stand for the longer waves that the mesh misses, so their shares, and those of the lowest frequencies, depend on the mesh.", "Tunnelling between branches is in the conductivity, and is left out of the shares of the heat and of the medians.", "The grains' walls are taken to scatter every phonon. The values by axis within one grain include tunnelling.", "An element's sites are numbered in the order in which the structure lists them.", "Wavevectors q are in the reciprocal axes of the conventional cell.", "The remaining notes are on the crystal's structure and ground state.", "The gap in r²SCAN+rVV10 is typically 20 to 30% too narrow, by our tests."], "values": {"conductivity_W_per_m_K": 8.8, "conductivity_by_axis_W_per_m_K": {"a": 9.1, "b": 9.1, "c": 8.3}, "isotopically_pure_conductivity_W_per_m_K": 9.1, "conductivity_in_100_nm_grains_W_per_m_K": 5.9, "conductivity_by_axis_within_one_100_nm_grain_W_per_m_K": {"a": 6.2, "b": 6.2, "c": 5.3}, "frequency_below_which_heat_is_carried_in_100_nm_grains_cm-1": {"50%": 79, "90%": 124}, "percent_of_heat_by_the_lowest_three_branches_in_100_nm_grains": 43, "lattice_thermal_diffusivity_mm2_per_s": 6.5, "isochoric_heat_capacity_MJ_per_m3_K": 1.35, "heat_carriers": {"median_free_path_nm": 33, "median_speed_km_per_s": 2.2, "median_lifetime_ps": 15, "percent_of_heat_capacity_that_carries_half_the_heat": 5.4}, "frequency_below_which_heat_is_carried_cm-1": {"50%": 69, "90%": 118}, "percent_of_heat_by_frequency_cm-1": {"0 to 20": 8, "20 to 40": 15, "40 to 60": 16, "60 to 80": 23, "80 to 100": 18, "100 to 120": 10, "120 to 140": 5, "over 140": 4}, "percent_of_heat_by_branch": {"1": 21, "2": 17, "3": 17, "4": 7, "5": 8, "6": 7, "7 to 24": 24}, "modes_that_carry_the_most_heat": [{"branch": 3, "at": "q = (1/13, 0, 1/3)", "equivalent_wavevectors": 6, "frequency_cm-1": 31, "speed_km_per_s": 4.2, "lifetime_ps": 87, "percent_of_heat": 2.5}, {"branch": 1, "at": "q = (0, 1/13, 2/3)", "equivalent_wavevectors": 6, "frequency_cm-1": 20, "speed_km_per_s": 2.2, "lifetime_ps": 310, "percent_of_heat": 1.9}, {"branch": 2, "at": "q = (0, 1/13, 2/3)", "equivalent_wavevectors": 6, "frequency_cm-1": 20, "speed_km_per_s": 2.2, "lifetime_ps": 300, "percent_of_heat": 1.8}, {"branch": 3, "at": "q = (0, 0, 1/3)", "equivalent_wavevectors": 2, "frequency_cm-1": 11, "speed_km_per_s": 4.3, "lifetime_ps": 460, "percent_of_heat": 1.5}, {"branch": 2, "at": "q = (0, 1/13, 1/3)", "equivalent_wavevectors": 6, "frequency_cm-1": 18, "speed_km_per_s": 2.6, "lifetime_ps": 96, "percent_of_heat": 1.1}, {"branch": 1, "at": "q = (0, 1/13, 1/3)", "equivalent_wavevectors": 6, "frequency_cm-1": 17, "speed_km_per_s": 2.4, "lifetime_ps": 110, "percent_of_heat": 1.0}, {"branch": 1, "at": "q = (1/13, 1/13, 0)", "equivalent_wavevectors": 6, "frequency_cm-1": 27, "speed_km_per_s": 2.3, "lifetime_ps": 180, "percent_of_heat": 1.0}, {"branch": 1, "at": "q = (1/13, 1/13, 1/3)", "equivalent_wavevectors": 12, "frequency_cm-1": 28, "speed_km_per_s": 2.4, "lifetime_ps": 74, "percent_of_heat": 0.9}], "heat_capacity_weighted_anharmonic_linewidth_percent_of_frequency": 0.8, "cubic_forces_at_classical_thermal_displacements_percent_of_harmonic": 19, "four_phonon_percent_of_heat_carrying_phonons_scattering": 12, "tunnelling_percent_of_conductivity": 2}, "structure": {"cell": {"a": 4.373, "c": 42.869}, "sites": [["Sr", "6c", 0, 0, 0.127], ["Sr", "6c", 0, 0, 0.3757], ["Se", "3a", 0, 0, 0], ["Se", "6c", 0, 0, 0.2486], ["S", "3b", 0, 0, 0.5]], "relaxed_in": "r²SCAN+rVV10", "starting_structure": "a calculated one from the Materials Project"}, "ground_state": {"method": "r²SCAN+rVV10", "program": "dft", "energy_above_hull_meV_per_atom": 4, "magnetic_order": "none"}, "notes_on_the_results": {"notes": ["The conductivity would be 19% higher without four-phonon scattering, and 4% lower in the relaxation-time approximation.", "Our own correction for the longest sound waves, which phono3py's mesh samples poorly, gives 3% of the conductivity.", "By the fitted force constants, the lowest optical mode at Γ is 64 cm⁻¹, moving the atoms mostly perpendicular to c, with 58% of its kinetic energy on Sr (30% on Sr1 and 29% on Sr2) and 42% on Se (42% on Se2); and the lowest mode of the waves that double the cell, at q = (0, 0, 3/2), is 34 cm⁻¹, moving the atoms mostly perpendicular to c, with 54% of its kinetic energy on Sr (46% on Sr2) and 46% on Se (23% on Se1 and 23% on Se2). Under 40 cm⁻¹ the fit can be off by tens of cm⁻¹, and can hide a weak instability. A mode can be low because its atoms are heavy, so these shares needn't show which atom is held most loosely.", "A separate calculation of its harmonic spectrum, by frozen waves, found no imaginary mode at its own wavevectors."]}, "run_times": {"this_property": ["Drawing of randomly displaced supercells: 1 s on 4 vCPUs (Intel Xeon).", "r²SCAN+rVV10 single point, 46 runs: from 14 s (24 atoms, 16 k-points) to 1.9 min (40 atoms, 12 k-points) on 4 vCPUs, summing to 28 min.", "r²SCAN+rVV10 single point, 66 runs: from 5 s (40 atoms, 4 k-points) to 31 s (40 atoms, 24 k-points) on 16 vCPUs, summing to 14 min.", "r²SCAN DFPT permittivity and Born charges with their ground state (8 atoms, 49 k-points, further k-points of its own for the field's response): 29 s on 4 vCPUs (Intel Xeon 6975P-C).", "phono3py and FourPhonon, phonon Boltzmann transport with three-phonon scattering and randomly sampled four-phonon processes, after a fit of force constants to given forces (8 atoms, 1,521 three-phonon q-points): 2.2 min on 16 vCPUs (AMD EPYC).", "Together these used 6.2 vCPU-hours."]}}